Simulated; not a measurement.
{"formula": "Na2U2O7", "space_group": "C2/m", "property": "Bader charges", "method": {"name": "r²SCAN, with Bader's analysis of the density", "program": "our DFT code", "known_error": "In our tests on over 100 crystals, our DFT code's and VASP's mean charges of an element differed by 0.01 e in the median, and by about 0.3 e at most, in perchlorates, where our DFT code's match a calculation with all the electrons."}, "notes": ["Sites are numbered by element in the order of the structure's list, and are given only where an element's atoms differ by 0.05 e or more.", "A Bader charge is not an oxidation state: in a salt it's usually smaller, and in an alloy it also counts how the atoms share the space.", "Our own script averages the atoms' charges, and gives any maximum of the density on a bond between two like atoms of a non-metal or metalloid to those atoms.", "The values leave out spin–orbit coupling.", "The remaining notes are on the crystal's structure and ground state.", "Where empty 5f levels set the gap, that in r²SCAN can be far narrower than a hybrid functional's, and we haven't tested it against measurement.", "With spin–orbit coupling a gap in r²SCAN is usually too narrow, so it needn't be nearer the real one than the gap without."], "structure": {"cell": {"a": 12.808, "b": 7.806, "c": 6.902, "beta": 111.59}, "sites": [["Na", "2a", 0, 0, 0], ["Na", "2b", 0, 0.5, 0], ["Na", "4h", 0, 0.2452, 0.5], ["U", "4e", 0.25, 0.25, 0], ["U", "4i", 0.2593, 0, 0.5426], ["O", "4i", 0.1053, 0, 0.4487], ["O", "4i", 0.2889, 0, 0.8987], ["O", "4i", 0.4148, 0, 0.6324], ["O", "8j", 0.0954, 0.21, 0.8904], ["O", "8j", 0.243, 0.2957, 0.6809]], "relaxed_in": "r²SCAN", "starting_structure": "a calculated one from the Materials Project"}, "values": {"mean_charges_e": {"Na": 0.91, "U": 3.0, "O": -1.12}, "charges_of_unlike_sites_e": {"O1": -1.02, "O2": -1.21, "O3": -1.06, "O4": -1.07, "O5": -1.19}, "mean_basin_volumes_Å3": {"Na": 9.0, "U": 14.6, "O": 16.2}}, "ground_state": {"method": "r²SCAN", "program": "our DFT code", "energy_above_hull_meV_per_atom": 0, "magnetic_order": "none"}, "notes_on_the_results": {"notes": ["The remaining notes are on the crystal's structure and ground state.", "The crystal's relaxation began in space group P2_1/c with 44 atoms in the primitive cell, and ended within 0.03 Å of the higher symmetry of space group C2/m."]}, "run_times": {"this_property": ["Our DFT code, r²SCAN single point with Bader charges (22 atoms, 135 k-points): 62 s on 16 vCPUs (Intel Xeon)."]}}